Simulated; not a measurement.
{"formula": "Sc3Pt2Au3", "space_group": "P-62m", "property": "plasma frequency and Fermi velocity", "method": {"name": "r²SCAN", "program": "The DFT code and BoltzTraP2 26.3.1", "known_error": "In our tests on 28 metals, its plasma frequencies missed the measured ones by 13% in the median and were mostly too high, most of all in the magnets Fe and FeSn, at 1.7 and 2.6 times the measured."}, "notes": ["BoltzTraP2 interpolated the bands from 315 irreducible k-points. The sums over the Fermi surface are at 300 K, without spin–orbit coupling. The plasma frequency is Drude's, unscreened. All electrons are taken to have one mean free path λ, which isn't calculated. Correlations that make electrons heavier are left out."], "values": {"plasma_frequency_eV": 3.81, "rms_fermi_velocity_1e5_m_per_s": 3.53, "resistivity_times_mean_free_path_1e-16_ohm_m2": 15.0, "lowest_plasma_frequency_eV": 3.33, "highest_plasma_frequency_eV": 4.64, "resistivity_times_mean_free_path_along_best_axis_1e-16_ohm_m2": 12.6, "resistivity_times_mean_free_path_along_worst_axis_1e-16_ohm_m2": 16.6}, "structure": {"cell": {"a": 7.199, "c": 3.295}, "sites": [["Sc", "3f", 0.406, 0, 0], ["Pt", "2d", "1/3", "2/3", 0.5], ["Au", "3g", 0.7713, 0, 0.5]], "relaxed_in": "r²SCAN", "starting_structure": "a calculated one from the Alexandria database"}, "ground_state": {"method": "r²SCAN", "program": "dft", "energy_above_hull_meV_per_atom": 26, "magnetic_order": "none"}, "notes_on_the_results": {"notes": ["The plasma frequency is 3.33 eV in the ab plane and 4.64 along c, with a root mean square of 3.81. On their own k-mesh, these sums have 0.82 states per eV and atom at the Fermi level.", "The resistivity times λ is 16.6 × 10⁻¹⁶ Ω m² in the ab plane and 12.6 along c, with a harmonic mean of 15.0."]}, "run_times": {"this_property": ["r²SCAN single point with band energies, 2 runs (8 atoms, 432 k-points): 22 s (bands at 64 k-points) and 25 s (bands at 132 k-points) on 4 vCPUs (AMD EPYC).", "r²SCAN single point with band energies, 3 runs (8 atoms, 432 k-points): from 14 s (bands at 315 k-points) to 18 s (bands at 320 k-points) on 16 vCPUs (AMD EPYC), summing to 48 s.", "BoltzTraP2, band interpolation and Boltzmann transport, 3 runs (8 atoms, 6 bands): from 8 s (132 irreducible k-points) to 11 s (64 irreducible k-points) on 4 vCPUs (AMD EPYC), summing to 28 s.", "Together these used 18 vCPU-minutes."]}}